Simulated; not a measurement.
{"formula": "CrWN2", "space_group": "Amm2", "property": "magnetic ground state among collinear orders", "method": {"name": "r²SCAN", "program": "dft", "known_error": "On metals of V to Ni other than oxides and halides in our tests, it told rightly whether a magnet has a net moment or is an antiferromagnet in 82 of 96, made strong magnets' net moments 14% too large on average, and gave moments to 13 of 22 that have no magnetic order. Its competing phases and elements may have used one too. Put on one zero, their energies agreed within 0.13 meV per atom in nine of ten, but about one magnetic run in fifty ended in another state."}, "notes": ["The moments are spins alone, and a site's is that within a sphere whose radius is about 0.4 of its atom's shortest bond.", "The values with spin–orbit coupling rest on a further run, with no atom moved and the spins started along c. All the others leave it out.", "Plain r²SCAN's moments in the antiferromagnetic metals that we tested were about right where the measured ones are large, but 1 to 2 μB too high where those are about 2 μB or less. Plain r²SCAN also gives moments, small or large, to many metals that have no magnetic order."], "caution": "Some of these results are doubtful; see the notes after them.", "structure": {"cell": {"a": 5.594, "b": 2.855, "c": 5.096}, "sites": [["Cr", "2a", 0, 0, 0], ["W", "2b", 0.5, 0, 0.1444], ["N", "4c", 0.2707, 0, 0.4738]], "relaxed_in": "r²SCAN", "starting_structure": "a calculated one from the Materials Project"}, "values": {"magnetic_order": "antiferromagnetic", "kind_of_order_is_decided_in_this_method": true, "net_moment_μB_per_formula_unit": 0.0, "site_moments_μB": {"Cr": [2.84, -2.84], "W": [0.04, -0.04], "N": [0.03, -0.03]}, "with_spin_orbit": {"sizes_of_spin_moments_μB": {"Cr": 2.84}}, "without_it_on_the_same_k_points": {"sizes_of_spin_moments_μB": {"Cr": 2.84}}, "list_of_orders": [{"order": "the ground state's order (spins opposed in none of the Cr–Cr pairs at 2.86 Å, all at 2.92 Å, none at 5.10 Å and none at 5.59 Å)", "energy_meV_per_magnetic_atom": -447}, {"order": "spins opposed in none of the Cr–Cr pairs at 2.86 Å, all at 2.92 Å, none at 5.10 Å and all at 5.59 Å", "energy_meV_per_magnetic_atom": -442}, {"order": "spins opposed in all of the Cr–Cr pairs at 2.86 Å, half at 2.92 Å, none at 5.10 Å and all at 5.59 Å", "energy_meV_per_magnetic_atom": -357}, {"order": "spins opposed in all of the Cr–Cr pairs at 2.86 Å, half at 2.92 Å, all at 5.10 Å and none at 5.59 Å", "energy_meV_per_magnetic_atom": -342}, {"order": "parallel spins", "energy_meV_per_magnetic_atom": 0}]}, "ground_state": {"method": "r²SCAN", "program": "dft", "energy_above_hull_meV_per_atom": 46}, "notes_on_the_results": {"notes": ["By their coarse meshes of k-points, the list's energies can be several meV off.", "The crystal's relaxation began in space group R3m with 4 atoms in the primitive cell, and didn't keep that symmetry.", "Spins are parallel out to 2.86 Å, and opposed in all of the Cr–Cr pairs at 2.92 Å. The spins form alternating (001) layers, 2.5 Å apart.", "This is the lowest state found from 26 collinear starts. The list's distances and energies, per Cr, are from rougher runs with fewer k-points, on one structure close to the final one. With the two compared states relaxed and with the full k-points, this state lies 425 meV per Cr below parallel spins. The list leaves out further states, from −336 up.", "Parallel spins gain 24 meV per Cr by a distortion that changes the crystal's symmetry, to which an opposed order led, and the comparison allows for that.", "The ground state's bands, in r²SCAN, touch or overlap only slightly, and that functional can close a real gap."]}}